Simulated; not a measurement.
{"step": "RuO(EtCp)* → Ru(EtCp)* + O*", "abbreviations": {"EtCp": "ethylcyclopentadienyl, C7H9"}, "face": "Ru(0001)", "about": "Part of a network of reactions for the thermal atomic layer deposition of Ru on itself. The slab was cut from the crystal at rev-vdW-DF2's lattice (a = 2.711, c = 4.276 Å), and is 6.4 Å thick, with its lowest 50% of atoms held. In rev-vdW-DF2's tests of this slab with Cl, CO and an adatom, a finer k-mesh than the energies' moved an energy of adsorption by up to 0.01 eV (0.5%), a wider cell (where the site was the same) by 0.01 eV (0.6%), and more held layers by 0.07 eV (3.3%), where the percentages are of those energies' mean size.", "method": "Plane-wave PAW DFT in our DFT code. rev-vdW-DF2 made the structures and vibrations, from starts that learned potentials proposed, and r²SCAN+rVV10, optB88-vdW and RPBE are single points on those structures. optB88-vdW is close kin to rev-vdW-DF2, so their agreement shows little, and RPBE has no dispersion, so it binds large fragments too weakly. A star marks what is adsorbed. Each fragment is alone in its cell on a clean face, where a film that grows is crowded and rough. Energies are electronic, with no zero-point energy unless they say so. The slab is Ru64, with its lowest 32 atoms held, in a cell of 1.02 nm² by 25 Å, with a dipole correction. Its k-mesh is 2×2 shifted for structures and 3×3 shifted for energies, which are extrapolated from a Gaussian smearing of 0.2 eV. Each energy had a search for lower electronic states. rev-vdW-DF2's also tested for a magnet, and the other methods have spin only where it found one. Wavenumbers are with the slab held still, so by the reduced mass the stretch of a bond to one of its atoms is too low, by up to about half where that atom is much the lighter. Reactants and products are each at their lowest found, and apart, from runs that aren't among those timed here. Atoms count as bonded within 1.22 times the sum of their covalent radii plus 0.1 Å, and hollows of different stacking aren't told apart.", "search": "The learned potential PET-MAD began 18 scans and 40 guesses with the bonds half made, and refined the lowest, which it also tried at 24 other places. Another learned potential climbed from 32 copies of the lowest tops. DFT tried 4 of the lowest paths, and a lower one may exist. Moves between sites and conformers are taken to be faster than the step. One calculator jumped between all these structures, which is the likely cause of any warning on its trajectory's energy.", "known_errors": ["Against 15 barriers of small molecules on Ru, Rh, Ir and NiAl, derived from measurements (three are those of functionals that match molecular beams, one of them RPBE), the mean absolute error was 0.41 eV (46% of the mean size) in rev-vdW-DF2, 0.50 (55%) in r²SCAN+rVV10, 0.35 (39%) in optB88-vdW and 0.16 (18%) in RPBE. On average rev-vdW-DF2 put the 7 from the gas 0.56 eV (77%) too low, the 5 splittings on the surface 0.29 eV (31%) too low and the 3 recombinations 0.28 eV (22%) too high. In rev-vdW-DF2, 29 differences between them of over 0.2 eV (0.87 on average) were 58% off, and 86% had the right sign. So rev-vdW-DF2 missed our pass mark (0.2 eV and 25%, with differences under 50% off and 85% right in sign). RPBE met it. Trends between faces are barely tested. No measured case had a halogen, a precursor or a large ligand, or was on Mo or a silicide.", "In all 26 whole reactions that were checked against tabulated enthalpies (of metal halides, carbonyls and RuO₄), all four methods put the way from the gaseous precursor to the film too far uphill, by a mean 1.6 to 1.9 eV a molecule (47% to 57% of the mean size). Their spread doesn't show this error, and how it's shared among the steps is unknown.", "A random 162 steps were searched again on PET-MAD alone, about three times as hard and from another seed. In rev-vdW-DF2 its top was over 0.1 eV lower (about 14% of a typical barrier) in 24, and that much higher in 11. Only 10 of the lower ones were converged saddles that lead to the products, and those were at most 0.5 eV lower.", "As a test of the program alone, VASP made r²SCAN+rVV10 single points on the same structures for 1099 steps of smaller fragments without spin. Its barriers differed from our DFT code's by a mean 0.004 eV (0.6% of their mean size), and by at most 0.03."], "outcome": "The top is a saddle that was converged on DFT's forces, with a negative curvature along its mode. DFT relaxations from its two sides gave the structures before and after it. Those could stop at 0.05 eV/Å, so either may be a shelf and no true minimum.", "top_above_the_reactants_eV": {"rev-vdW-DF2": 0.16, "r²SCAN+rVV10": 0.12, "optB88-vdW": 0.17, "RPBE": 0.11, "range": "0.06 eV, 43% of their mean size (0.05 eV without RPBE)"}, "reaction_energy_eV": {"rev-vdW-DF2": -0.62, "r²SCAN+rVV10": -0.72, "optB88-vdW": -0.61, "RPBE": -0.66, "range": "0.11 eV, 17% of their mean size (0.11 eV without RPBE)", "signs": "agree"}, "rates": {"about": "By transition-state theory, at kT/h over the highest in free energy of the top and the two sides, with no tunnelling, diffusion or count of equivalent paths. Where two fragments meet, a constant is per site, and is to be multiplied by both coverages. The adsorbate's atoms vibrate harmonically on a rigid slab, with imaginary modes and those under 50 cm⁻¹ raised to that, which understates the entropy of what is loosely bound.", "°C": [200, 300, 400], "forward": {"rev-vdW-DF2_zero_point_change_to_the_top_eV": -0.01, "rev-vdW-DF2_prefactor_over_the_top_at_300_°C_per_s": "4.2e+12", "log10_rate_constant_per_s": {"rev-vdW-DF2": [11.0, 11.3, 11.5], "r²SCAN+rVV10": [11.4, 11.7, 11.8], "optB88-vdW": [11.0, 11.3, 11.5], "RPBE": [11.5, 11.7, 11.9], "range": [0.5, 0.4, 0.4], "range_without_RPBE": [0.4, 0.4, 0.3]}}, "backward": {"rev-vdW-DF2_zero_point_change_to_the_top_eV": -0.02, "rev-vdW-DF2_prefactor_over_the_top_at_300_°C_per_s": "2.1e+12", "log10_rate_constant_per_s": {"rev-vdW-DF2": [4.2, 5.6, 6.6], "r²SCAN+rVV10": [3.5, 5.0, 6.1], "optB88-vdW": [4.3, 5.7, 6.7], "RPBE": [4.2, 5.6, 6.6], "range": [0.8, 0.7, 0.6], "range_without_RPBE": [0.8, 0.7, 0.6]}}}, "in_rev-vdW-DF2": {"apart": {"RuO(EtCp)*": "Ru to 3 Ru; O to 2 Ru", "Ru(EtCp)*": "Ru to 3 Ru", "O*": "O to 3 Ru"}, "along_the_path": {"before": {"eV_against_the_top_on_the_structures_mesh": -0.14, "parting_Ru1–O18_Å": 2.11, "bonded": "Ru to 3 Ru; O to 3 Ru"}, "top": {"eV_against_the_top_on_the_structures_mesh": 0.0, "parting_Ru1–O18_Å": 2.63, "bonded": "Ru to 3 Ru; O to 3 Ru"}, "after": {"eV_against_the_top_on_the_structures_mesh": -0.46, "parting_Ru1–O18_Å": 3.39, "bonded": "Ru to 4 Ru; O to 3 Ru"}}, "at_the_top": {"bonds_to_the_slab_Å": {"Ru1–Ru(s)": [2.5, 2.51, 2.68], "O18–Ru(s)": [2.01, 2.03, 2.05]}, "own_bonds_Å": {"C2–C6": 1.52, "Ru1–C9": 2.27, "C6–C9": 1.5, "Ru1–C10": 2.24, "C9–C10": 1.44, "Ru1–C12": 2.23, "C10–C12": 1.43, "Ru1–C14": 2.19, "C12–C14": 1.43, "Ru1–C16": 2.19, "C9–C16": 1.44, "C14–C16": 1.45}, "bader_charge_e": -0.6, "bader_charges_e": {"Ru1": 0.39, "C2": 0.02, "C6": 0.07, "C9": -0.06, "C10": -0.1, "C12": -0.09, "C14": -0.1, "C16": -0.1, "O18": -0.89}, "work_function_eV": {"clean": 5.3, "with_it": 4.2}, "d_band_centre_of_the_bonded_atoms_when_clean_eV": -1.46, "largest_move_of_a_slab_atom_Å": 0.13, "wavenumbers_cm-1": "90i 42 43 63 64 94 136 163 224 246 253 323 338 352 361 424 441 546 561 613 750 779 802 824 848 871 887 969 1001 1028 1041 1046 1051 1181 1213 1239 1293 1338 1351 1360 1374 1401 1432 1443 1456 2863 2904 2914 2979 3012 3106 3132 3142 3152", "structure_Å": "Ru1 0.00 0.00 2.01; C2 2.83 -2.30 3.69; H3 3.84 -2.72 3.63; H4 2.25 -2.69 2.84; H5 2.36 -2.68 4.62; C6 2.87 -0.78 3.66; H7 3.45 -0.40 4.53; H8 3.43 -0.44 2.77; C9 1.54 -0.11 3.67; C10 0.29 -0.64 4.13; H11 0.12 -1.68 4.43; C12 -0.72 0.38 4.09; H13 -1.76 0.26 4.36; C14 -0.11 1.55 3.54; H15 -0.60 2.51 3.37; C16 1.28 1.25 3.28; H17 2.01 1.95 2.90; O18 -1.36 -2.13 1.27; Ru(s) -1.44 -0.53 0.03; Ru(s) -0.04 1.81 0.04; Ru(s) 1.45 -0.60 0.04; Ru(s) -2.80 -2.95 0.07; Ru(s) 0.04 -2.96 0.09"}}, "run_times": ["a search for a fragment's poses with the learned potential PET-MAD (82 atoms): 222 s on 16 vCPUs (AMD EPYC).", "a search for a step's saddles with the learned potential PET-MAD (82 atoms): 685 s on 16 vCPUs (AMD EPYC).", "rev-vdW-DF2 search for a saddle and its ends in our DFT code, with the learned potential PET-MAD choosing the steps, 2 runs (82 atoms): 458 to 653 s each on 16 vCPUs (AMD EPYC).", "rev-vdW-DF2 relaxation of a slab in our DFT code (64 atoms): 29 s on 16 vCPUs (AMD EPYC).", "rev-vdW-DF2 single point on a slab in our DFT code, with a search for lower electronic states, 3 runs (64 to 82 atoms): 18 to 319 s each on 16 vCPUs (AMD EPYC).", "r²SCAN+rVV10 single point on a slab in our DFT code, with a search for lower electronic states, 2 runs (64 to 82 atoms): 115 to 141 s each on 16 vCPUs (AMD EPYC).", "optB88-vdW single point on a slab in our DFT code, with a search for lower electronic states, 2 runs (64 to 82 atoms): 35 to 51 s each on 16 vCPUs (AMD EPYC).", "RPBE single point on a slab in our DFT code, with a search for lower electronic states, 2 runs (64 to 82 atoms): 31 to 40 s each on 16 vCPUs (AMD EPYC).", "searches for saddles and their ends with a learned potential, and not DFT (82 atoms): 15 s on one shared H100.", "rev-vdW-DF2 force constants of an adsorbate by finite differences in our DFT code, 3 runs (82 atoms): 500 to 610 s each on 16 vCPUs (AMD EPYC)."]}